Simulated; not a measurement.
{"formula": "C5H6Br2N2", "space_group": "Cmce", "property": "effective masses", "method": {"name": "r²SCAN+rVV10 without spin–orbit coupling or phonons, as the bare bands' conductivity masses, averaged over each edge's carriers at 300 K", "program": "The DFT code and BoltzTraP2 26.3.1", "known_error": "We have no test on crystals of molecules or on bands as narrow as its electrons', whose masses depend strongly on the functional, and whose real carriers often hop as small polarons."}, "notes": ["A carrier's mass is the harmonic mean over directions.", "The distance to the next band is the least at one k-point, among the states within 0.1 eV of the edge.", "Coordinates of k are in the reciprocal axes of the conventional cell.", "The remaining notes are on the crystal's structure and ground state.", "In a crystal of molecules, the gap in r²SCAN+rVV10 was typically 35 to 45% narrower than by G₀W₀ in our tests."], "values": {"electron_mass_mₑ": 7.6, "electron_masses_by_direction_mₑ": {"along b": 3.7, "along a": 9.7, "along c": 50}, "electron_density_of_states_mass_mₑ": 6.9, "effective_density_of_conduction_states_at_300_K_per_cm3": 4.6e+20, "conduction_bottom_at": "Γ", "distance_to_the_next_conduction_band_eV": 0.0, "hole_mass_mₑ": 3.0, "hole_masses_by_direction_mₑ": {"along a": 1.1, "along b": 14, "along c": 24}, "hole_density_of_states_mass_mₑ": 5.6, "effective_density_of_valence_states_at_300_K_per_cm3": 3.4e+20, "valence_top_at": "near k = (0, 0.44, 0)", "distance_to_the_next_valence_band_eV": 0.0}, "structure": {"cell": {"a": 6.678, "b": 11.528, "c": 19.419}, "sites": [["C", "8f", 0, 0.1108, 0.0759], ["C", "8f", 0, 0.151, 0.1445], ["C", "8f", 0, 0.1555, 0.6031], ["C", "8f", 0, 0.1896, 0.0231], ["C", "8f", 0, 0.1904, 0.536], ["H", "8f", 0, -0.0052, 0.1936], ["H", "8f", 0, 0.0181, 0.0676], ["H", "8f", 0, 0.1185, 0.247], ["H", "8f", 0, 0.1281, 0.4945], ["H", "8f", 0, 0.1618, 0.9697], ["H", "8f", 0, 0.2045, 0.7055], ["N", "8f", 0, 0.0826, 0.1993], ["N", "8f", 0, 0.2326, 0.655], ["Br", "8f", 0, -0.0016, 0.6283], ["Br", "8f", 0, 0.2109, 0.8266]], "relaxed_in": "r²SCAN+rVV10", "starting_structure": "a measured one from the Crystallography Open Database"}, "ground_state": {"method": "r²SCAN+rVV10", "program": "dft", "energy_above_hull_meV_per_atom": 218, "magnetic_order": "none"}, "run_times": {"this_property": ["r²SCAN+rVV10 single point with band energies, 5 runs (60 atoms, 12 k-points): from 13 s (bands at 26 k-points) to 2.5 min (bands at 320 k-points) on 16 vCPUs (Intel Xeon), summing to 5.6 min.", "BoltzTraP2, band interpolation and Boltzmann transport (60 atoms, 12 bands, 342 irreducible k-points): 4 s on 4 vCPUs (Intel Xeon).", "Together these used 89 vCPU-minutes."]}}